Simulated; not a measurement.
{"formula": "Ba2Ca3Rh2", "space_group": "C2/m", "property": "plasma frequency and Fermi velocity", "method": {"name": "r²SCAN", "program": "The DFT code and BoltzTraP2 26.3.1", "known_error": "In our tests on 28 metals, its plasma frequencies missed the measured ones by 13% in the median and were mostly too high, most of all in the magnets Fe and FeSn, at 1.7 and 2.6 times the measured."}, "notes": ["BoltzTraP2 interpolated the bands from 262 irreducible k-points. The sums over the Fermi surface are at 300 K, without spin–orbit coupling. The plasma frequency is Drude's, unscreened. All electrons are taken to have one mean free path λ, which isn't calculated. Correlations that make electrons heavier are left out."], "structure": {"cell": {"a": 13.041, "b": 4.125, "c": 9.386, "beta": 114.89}, "sites": [["Ba", "4i", 0.3288, 0, 0.2061], ["Ca", "2a", 0, 0, 0], ["Ca", "4i", 0.1316, 0, 0.4178], ["Rh", "4i", 0.3318, 0, 0.7738]], "relaxed_in": "r²SCAN", "starting_structure": "a calculated one from the Alexandria database"}, "values": {"plasma_frequency_eV": 2.47, "rms_fermi_velocity_1e5_m_per_s": 3.65, "resistivity_times_mean_free_path_1e-16_ohm_m2": 31.9, "lowest_plasma_frequency_eV": 1.94, "highest_plasma_frequency_eV": 2.73, "resistivity_times_mean_free_path_along_best_axis_1e-16_ohm_m2": 26.8, "resistivity_times_mean_free_path_along_worst_axis_1e-16_ohm_m2": 47.4}, "ground_state": {"method": "r²SCAN", "program": "dft", "energy_above_hull_meV_per_atom": 66, "magnetic_order": "none"}, "notes_on_the_results": {"notes": ["The plasma frequency is 2.73 eV at 13° from a, 2.67 along b and 1.94 at 13° from the normal to the ab plane, with a root mean square of 2.47. On their own k-mesh, these sums have 0.58 states per eV and atom at the Fermi level.", "The resistivity times λ is 26.8 × 10⁻¹⁶ Ω m² at 6° from [10−1], 28.0 along b and 47.4 at 20° from the normal to the ab plane, with a harmonic mean of 31.9."]}, "run_times": {"this_property": ["r²SCAN single point with band energies, 3 runs (7 atoms, 240 k-points): from 9 s (bands at 262 k-points) to 15 s (bands at 111 k-points) on 16 vCPUs (AMD EPYC), summing to 38 s.", "BoltzTraP2, band interpolation and Boltzmann transport, 2 runs (7 atoms, 4 bands): 2 s (111 irreducible k-points) and 4 s (262 irreducible k-points) on 4 vCPUs (Intel Xeon).", "Together these used 11 vCPU-minutes."]}}